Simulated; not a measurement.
{"formula": "LaY2Cu2Al7", "space_group": "R-3m", "property": "optical response and colour of a metal", "method": {"name": "r²SCAN", "program": "dft", "known_error": "In our tests on 21 metals, its reflectance near 633 nm missed the measured one by 4 percentage points in the median, but by 19 to 28 in copper, TiN and AuAl₂, and in an earlier test by 38 in VN."}, "notes": ["The spectrum is that of independent particles, without local fields or spin–orbit coupling. The free electrons' damping isn't calculated, but taken as 0.1 eV. The transitions between bands are smeared by 0.1 eV, and their lifetimes, which would smooth peaks and dips, are left out.", "A reflectance is a flat surface's at normal incidence, and the colour is that of its mirror reflection in daylight. They and ε are means over polarisations. The film is free-standing and has that mean ε, and the sunlight is AM1.5G. The sphere is far smaller than the wavelength, and a value for a range is a mean over photon energy.", "r²SCAN misplaces the f levels of La, so the transitions from or to them are unreliable.", "The lowest plasmon is taken as the first energy at which ε₁ rises through zero with an ε₂ under 2, or under 5 if that zero is sharp. The strongest peak of energy loss can lie far higher. Over 8 eV ε₁ often grazes zero, so the plasmon can be many eV wide, and another zero could have counted. Its energy hasn't been tested against measurement."], "values": {"unscreened_plasma_energy_of_free_electrons_eV": 3.78, "least_unscreened_plasma_energy_over_polarisations_eV": 3.4, "polarisation_of_plasmon_and_onset": "across c", "lowest_plasmon_eV": 14.26, "interband_onset_eV": null, "reflectance_percent": {"450 nm": 58, "550 nm": 60, "633 nm": 59, "650 nm": 59}, "permittivity_at_633_nm": {"ε1": 1.3, "ε2": 29}, "interband_ε2": {"0.5 eV": 40, "0.75 eV": 23, "1 eV": 28, "1.25 eV": 31, "1.5 eV": 34, "2 eV": 29, "3 eV": 16, "5 eV": 8.5}, "colour_CIELAB": {"L*": 82, "a*": -1, "b*": 1, "C*": 1}, "sunlight_absorbed_by_an_opaque_piece_percent": 41, "daylight_through_a_10_nm_film_percent": 16, "width_of_hyperbolic_range_eV": 0.0, "absorption_of_a_small_sphere_in_water_um2_per_um3": {"400 to 700 nm": 12, "700 to 1350 nm": 3.8}, "mean_interband_ε2_from_800_to_2500_nm": 29}, "structure": {"cell": {"a": 5.531, "c": 25.616}, "sites": [["La", "3a", 0, 0, 0], ["Y", "6c", 0, 0, 0.1421], ["Cu", "6c", 0, 0, 0.3354], ["Al", "3b", 0, 0, 0.5], ["Al", "18h", 0.1637, 0.8363, 0.254]], "relaxed_in": "r²SCAN", "starting_structure": "a calculated one from the Open Quantum Materials Database"}, "ground_state": {"method": "r²SCAN", "program": "dft", "energy_above_hull_meV_per_atom": 0, "magnetic_order": "none"}, "notes_on_the_results": {"notes": ["The free electrons' plasma energy is 3.78 eV (4.0 across c and 3.4 along c). The plasmon is given for light polarised across c, where the crystal conducts best. That polarisation's ε₁ first rises through zero at 0.80 eV, but with an ε₂ of 27 that is too damped to count as a plasmon. The lowest zero that is sharp, or has little loss, is the plasmon at 14.26 eV.", "Up to 8 eV, the mean ε₂ of the transitions between bands has a local peak of 35 at 1.6 eV. For light polarised across c, the ε₂ of the transitions between bands is already over 1 at 0.3 eV, the lowest energy that is looked at, so no onset is given. A clear window, in which it stays under 1 just above the plasmon, is looked for only where the plasmon lies under 5 eV.", "At 633 nm, by axis, ε is −1.5 + 27i across c and 6.7 + 32i along c.", "The absorption of a small sphere of it in water has no strong, clear peak between 0.5 and 5 eV, but rises to 60 μm² per μm³ by 5 eV. The sphere's plasmon needs ε₁ near −3.5 and a small ε₂.", "From 1.75 eV to 2.07 eV, ε₁ is negative for one polarisation and positive for another, and that is the widest of several such stretches. But to count as hyperbolic it has to be larger in size than ε₂ in both, and no such range is 0.05 eV wide. Within that stretch it comes nearest at 1.84 eV, where ε is −2.3 + 30i across c and 6.0 + 29i along c."]}, "run_times": {"this_property": ["r²SCAN single point with independent-particle optics (12 atoms, 256 k-points, 136 bands, k·p interpolation between the k-points): 68 s on 4 vCPUs (AMD EPYC)."]}}